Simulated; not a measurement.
{"formula": "CuI3", "space_group": "P-1", "property": "Bader charges", "method": {"name": "r²SCAN+rVV10, with Bader's analysis of the density", "program": "our DFT code", "known_error": "In our tests on over 100 crystals, our DFT code's and VASP's mean charges of an element differed by 0.01 e in the median, and by about 0.3 e at most, in perchlorates, where our DFT code's match a calculation with all the electrons."}, "notes": ["Sites are numbered by element in the order of the structure's list, and are given only where an element's atoms differ by 0.05 e or more.", "A Bader charge is not an oxidation state: in a salt it's usually smaller, and in an alloy it also counts how the atoms share the space.", "Our own script averages the atoms' charges, and gives any maximum of the density on a bond between two like atoms of a non-metal or metalloid to those atoms.", "Electrons between the atoms, as in an electride, count as an atom's unless the density has a maximum there.", "The values leave out spin–orbit coupling.", "The remaining notes are on the crystal's structure and ground state.", "r²SCAN binds monovalent Cu in halides too weakly against divalent Cu and the metal, by 0.3 to 0.5 eV for each Cu atom in our tests against measurement. So it makes the real CuCl, CuBr and CuI unstable, and halides with less Cu too stable.", "Without a U, r²SCAN+rVV10 can turn an insulating oxide or halide with moments into a metal.", "r²SCAN+rVV10 can give a metal moments that are too large, or that the real one lacks, and can choose the wrong order."], "values": {"mean_charges_e": {"Cu": 0.53, "I": -0.18}, "charges_of_unlike_sites_e": {"I1": -0.25, "I2": -0.25, "I3": -0.03}, "mean_basin_volumes_Å3": {"Cu": 14.0, "I": 40.4}}, "structure": {"cell": {"a": 6.361, "b": 7.027, "c": 6.911, "alpha": 114.63, "beta": 90.49, "gamma": 103.85}, "sites": [["Cu", "2i", 0.0535, 0.3013, 0.1048], ["I", "2i", 0.1922, -0.0235, 0.7691], ["I", "2i", 0.2714, 0.6621, 0.0988], ["I", "2i", 0.288, 0.3377, 0.4388]], "relaxed_in": "r²SCAN+rVV10", "starting_structure": "a calculated one from the Alexandria database"}, "ground_state": {"method": "r²SCAN+rVV10", "program": "our DFT code", "energy_above_hull_meV_per_atom": 38, "magnetic_order": "antiferromagnetic"}, "notes_on_the_results": {"notes": ["The remaining notes are on the crystal's structure and ground state.", "Spin–orbit coupling takes the ground state's density of states at the Fermi level from 0.12 to 0.23 per eV per atom."]}, "run_times": {"this_property": ["Our DFT code, r²SCAN+rVV10 single point with Bader charges (16 atoms, 196 k-points, spin-polarised): 5.5 min on 16 vCPUs (Intel Xeon)."]}}